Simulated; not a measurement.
{"formula": "Ni2Si", "space_group": "Pmmn", "property": "plasma frequency and Fermi velocity", "method": {"name": "r²SCAN", "program": "The DFT code and BoltzTraP2 26.3.1", "known_error": "In our tests on 28 metals, its plasma frequencies missed the measured ones by 13% in the median and were mostly too high, most of all in the magnets Fe and FeSn, at 1.7 and 2.6 times the measured."}, "notes": ["BoltzTraP2 interpolated the bands from 504 irreducible k-points. The sums over the Fermi surface are at 300 K, without spin–orbit coupling. The plasma frequency is Drude's, unscreened. All electrons are taken to have one mean free path λ, which isn't calculated. Correlations that make electrons heavier are left out."], "values": {"plasma_frequency_eV": 4.28, "rms_fermi_velocity_1e5_m_per_s": 4.61, "resistivity_times_mean_free_path_1e-16_ohm_m2": 13.0, "lowest_plasma_frequency_eV": 2.91, "highest_plasma_frequency_eV": 5.13, "resistivity_times_mean_free_path_along_best_axis_1e-16_ohm_m2": 10.1, "resistivity_times_mean_free_path_along_worst_axis_1e-16_ohm_m2": 29.6}, "measured": ["Measured on Ni2Si (Pnma): plasma energy 2.4 eV (optical)."], "structure": {"origin_choice": 2, "cell": {"a": 2.699, "b": 3.753, "c": 6.381}, "sites": [["Ni", "2a", 0.25, 0.25, 0.1094], ["Ni", "2b", 0.25, 0.75, 0.5504], ["Si", "2a", 0.25, 0.25, 0.756]], "relaxed_in": "r²SCAN", "starting_structure": "a calculated one from the Alexandria database"}, "ground_state": {"method": "r²SCAN", "program": "dft", "energy_above_hull_meV_per_atom": 51, "magnetic_order": "none"}, "notes_on_the_results": {"notes": ["The plasma frequency is 5.13 eV along b, 4.48 along a and 2.91 along c, with a root mean square of 4.28.", "The resistivity times λ is 10.1 × 10⁻¹⁶ Ω m² along a, 10.2 along b and 29.6 along c, with a harmonic mean of 13.0.", "The remaining notes are on the crystal's structure and ground state.", "The crystal lies 51 meV per atom above another structure of this formula, a measured one (COD 2310985) in space group Pnma."]}, "run_times": {"this_property": ["r²SCAN single point with band energies, 2 runs (6 atoms, 720 k-points): 10 s (bands at 195 k-points) and 14 s (bands at 320 k-points) on 4 vCPUs (AMD EPYC).", "r²SCAN single point with band energies (6 atoms, 720 k-points, bands at 504 k-points): 5 s on 16 vCPUs (AMD EPYC).", "BoltzTraP2, band interpolation and Boltzmann transport, 2 runs (6 atoms, 5 bands): 7 s (195 irreducible k-points) and 8 s (504 irreducible k-points) on 4 vCPUs (AMD EPYC).", "Together these used 3.9 vCPU-minutes."]}}